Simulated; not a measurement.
{"material": "amorphous Si₉₀B₁₀ oxynitride with 25% N", "nominal_atomic_percent": {"B": 3.66, "N": 15.85, "O": 47.56, "Si": 32.93}, "how_its_cells_were_made": "The learned potential PET-MAD-S 1.6 cooled 6 melts of about 99 atoms (starting temperature 4100 to 4500 K) at 110 to 120 K/ps, with its pressure corrected to DFT's, to 45% of their starting temperature, and then to 300 K in a few ps. VASP, in r²SCAN+rVV10 without spin, then relaxed each glass's atoms and volume at 0 K. Springs kept the hot anions from pairing. So fast a quench leaves more disorder than a real glass has, and the composition may really crystallise or unmix.", "caution": "Some of these results are doubtful; see the notes after them.", "cell": "Number 5 of 6. One cell's values scatter about the glass's.", "atoms_in_the_cell": {"B": 4, "N": 16, "O": 48, "Si": 33}, "structure": {"method": "A learned potential's quench, last relaxed in r²SCAN+rVV10 by our DFT code.", "cubic_cell_side_angstrom": 11.261, "positions_angstrom": {"B": [[1.29, 0.83, 2.5], [10.63, 8.04, 8.14], [5.73, 3.43, 3.93], [5.54, 7.88, 4.73]], "N": [[9.54, 8.59, 7.74], [0.95, 9.18, 0.34], [0.64, 7.57, 8.52], [2.12, 9.04, 4.33], [5.69, 10.23, 1.85], [9.25, 5.77, 2.96], [11.05, 8.28, 2.86], [2.08, 7.14, 2.04], [0.6, 6.38, 4.31], [2.81, 9.45, 9.48], [7.64, 10.95, 7.2], [5.4, 8.13, 9.76], [0.49, 10.85, 2.5], [9.99, 0.07, 7.14], [5.2, 1.31, 6.67], [5.0, 3.95, 5.08]], "O": [[11.13, 6.63, 0.67], [1.05, 2.02, 1.92], [1.77, 4.01, 3.62], [7.74, 3.66, 9.75], [8.9, 3.09, 2.97], [3.39, 3.1, 1.6], [7.78, 0.73, 2.67], [6.12, 3.64, 7.62], [5.49, 1.19, 1.07], [5.55, 3.79, 11.19], [9.65, 9.74, 0.9], [6.99, 6.05, 10.36], [3.5, 3.38, 7.14], [6.75, 7.75, 1.05], [4.15, 5.53, 0.98], [1.6, 2.99, 8.86], [1.06, 1.21, 7.31], [4.74, 8.9, 5.15], [9.27, 10.61, 9.56], [7.62, 4.51, 1.11], [2.87, 8.31, 6.98], [2.9, 5.69, 5.49], [1.09, 4.16, 6.26], [0.13, 5.13, 9.92], [7.65, 11.1, 0.22], [3.23, 0.92, 8.48], [0.45, 10.98, 5.19], [8.38, 2.36, 7.42], [1.28, 0.41, 10.06], [10.04, 4.16, 0.84], [4.14, 6.04, 3.41], [4.35, 8.1, 1.81], [8.8, 1.33, 5.02], [6.31, 8.07, 3.62], [5.48, 6.68, 5.42], [2.26, 0.64, 3.51], [6.54, 1.41, 8.99], [5.01, 10.47, 8.0], [1.3, 4.45, 1.0], [3.13, 10.73, 6.09], [5.57, 3.86, 2.66], [2.99, 10.93, 0.71], [4.95, 10.74, 10.46], [6.64, 2.47, 4.25], [2.08, 6.81, 10.58], [8.04, 8.57, 10.38], [2.22, 5.41, 8.32], [0.93, 9.94, 7.59]], "Si": [[8.64, 9.96, 10.91], [8.06, 1.94, 3.71], [6.25, 0.39, 7.77], [7.23, 2.82, 8.49], [9.06, 10.18, 7.99], [3.94, 0.31, 7.19], [3.23, 9.15, 5.64], [4.99, 3.06, 6.6], [11.24, 5.04, 0.28], [10.46, 6.71, 3.3], [1.88, 3.41, 2.09], [6.7, 7.64, 10.64], [5.87, 8.56, 2.11], [8.94, 4.44, 2.03], [4.62, 11.07, 0.74], [1.52, 5.01, 4.91], [1.35, 7.75, 3.48], [2.07, 3.96, 7.6], [3.7, 6.67, 2.01], [11.07, 9.57, 1.63], [0.31, 11.17, 6.76], [1.38, 10.58, 3.97], [1.71, 1.38, 8.79], [1.99, 10.33, 10.78], [1.24, 6.16, 9.33], [1.28, 7.5, 0.57], [6.79, 0.24, 1.52], [1.87, 8.79, 8.19], [4.58, 9.48, 9.52], [4.7, 4.02, 1.29], [8.7, 0.98, 6.59], [6.98, 4.54, 10.9], [4.42, 5.56, 4.91]]}}, "density": {"method": "The volume that VASP's r²SCAN+rVV10 gave after the learned potential's quench.", "known_error": "It was 4% from the measured density (root mean square) in 45 oxide glasses and dense films.", "g_per_cm3": 2.28}, "thermal_conductivity": {"method": "Calculated by the harmonic theory of Allen and Feldman, in r²SCAN+rVV10 without spin, by our plane-wave PAW DFT code. That relaxed the cell's atoms again at its volume, to 0.003 eV/Å, and found its force constants by perturbation theory, at 500 eV and Γ. They were interpolated to 4×4×4 wavevectors, with the long-ranged forces of the Born charges. A mode's diffusivity sums its couplings to the others by the heat flux, and we gave that sum's delta function a Gaussian's standard deviation of 1.6 meV, which is four spacings of the lower half of the modes. The modes have Bose–Einstein statistics, and the structure is frozen at every temperature. Anharmonicity, the long free paths of sound waves, any electrons' heat and a film's interfaces are left out.", "known_error": "It usually reads low, and it failed its check on films. For about 55 bulk oxide glasses at room temperature, it gave a median 0.8 of the measured value, and 0.65 to 1.1 for eight in ten. About a quarter of those were measured as diffusivities, which we multiplied by our own heat capacities. For 19 oxide and nitride films the median was 0.8 too, but that range was 0.5 to 1.6, and it predicted the changes between one laboratory's films no better than assuming none. In–Zn and In–Ga–Zn oxides read 0.45 to 0.75, and no oxide of Hf or Zr could be checked. Other temperatures are nearly unchecked, and the cold values can be much lower still, as Si₃N₄'s was at 100 K.", "at_300_k_w_per_m_k": 0.855, "along_x_y_and_z_at_300_k_w_per_m_k": [0.792, 0.902, 0.871], "by_temperature_w_per_m_k": {"100 K": 0.392, "150 K": 0.564, "200 K": 0.69, "250 K": 0.783, "300 K": 0.855, "400 K": 0.955, "500 K": 1.02, "600 K": 1.06}}, "dielectric_response": {"method": "Perturbation theory in r²SCAN+rVV10 by our DFT code, on a shifted 2×2×2 mesh, with the ions' part from the harmonic modes at Γ. One soft mode can dominate that part in a cell.", "known_error": "These weren't themselves checked against measurements. In 356 oxide cells both constants were a median 2% above those of a method in VASP, whose static constant erred by about 25% against measured oxides. That one was 1.6 to 1.8 times too high for five of nine films with much La or Zr, and only 0.4 to 0.6 of the four highest measured constants, those of Nb₂O₅, SrTa₂O₆, LaLuO₃ and a bismuth borate.", "electronic_dielectric_constant": 2.44, "static_dielectric_constant": 4.41, "mean_born_charges_e": {"B": 1.98, "N": -1.94, "O": -1.67, "Si": 3.13}}, "notes_on_the_results": {"caution": ["In this cell, as last relaxed in r²SCAN+rVV10 by our DFT code, boron has only two neighbours within 2 Å at 1 of 4 sites. The learned potential's fast quench often leaves such atoms, which a real glass needn't have. In r²SCAN+rVV10, cells with them typically have a harmonic mode at 1,800 to 2,100 cm⁻¹, which cells without them lack."]}, "run_times": ["r²SCAN+rVV10 relaxation, perturbation theory with a field and Allen–Feldman sums in our DFT code (101 atoms): 425 s on 16 vCPUs (AMD EPYC)."]}